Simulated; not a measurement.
{"formula": "CuHPO3·2H2O", "space_group": "P2_12_12_1", "property": "electric field gradients and quadrupole couplings", "method": {"name": "r²SCAN", "program": "dft", "known_error": "In our tests on 74 crystals, none a known magnet or with a U, 83 quadrupole couplings lay typically 10% from the measured ones, but small ones can be far off, and in four salts with nearly degenerate d orbitals Fe's Mössbauer splittings were mostly 1.6 to 3 times too large."}, "notes": ["The gradients are for atoms at rest. Vzz is the tensor's principal value of largest size. A coupling is the size of eQVzz/h, for the isotope's tabulated quadrupole moment Q (Stone, IAEA, INDC(NDS)-0833, 2021). A site's number counts its element's sites in the structure's order.", "The gradients are those of the magnetic state, whose order, uneven filling of the orbitals or slight distortion can give a site a gradient or an asymmetry that the structure's symmetry forbids. Where it makes a site's atoms differ, the largest is given. An NQR line leaves out the hyperfine field of that order, which would split it.", "Our tests had no ²H. Where water or a CH₃, NH₃ or NH₄ group turns, a measured coupling is an average, and can be far smaller.", "The remaining notes are on the crystal's structure and ground state.", "r²SCAN binds monovalent Cu in oxides too weakly against divalent Cu and the metal, by about 0.1 eV for each Cu atom in our test against measurement. So it makes Cu₂O unstable against CuO and Cu, though the real one is stable.", "r²SCAN can choose the wrong magnetic order, or give one to a crystal that really has none."], "caution": "Some of these results are doubtful; see the notes after them.", "structure": {"cell": {"a": 6.651, "b": 7.34, "c": 8.958}, "sites": [["Cu", "4a", 0.2306, 0.031, 0.4041], ["H", "4a", 0.0167, 0.4422, 0.3422], ["H", "4a", 0.062, 0.6449, 0.3245], ["H", "4a", 0.139, 0.692, 0.6133], ["H", "4a", 0.1208, 0.3128, 0.5591], ["H", "4a", 0.1862, 0.6321, 0.9635], ["P", "4a", 0.0111, 0.3175, 0.8523], ["O", "4a", 0.0012, 0.9722, 0.5327], ["O", "4a", 0.023, 0.8863, 0.8079], ["O", "4a", 0.0471, 0.056, 0.1862], ["O", "4a", 0.193, 0.2888, 0.4635], ["O", "4a", 0.2165, 0.2233, 0.8578]], "relaxed_in": "r²SCAN", "starting_structure": "a measured one from the Crystallography Open Database"}, "values": {"sites": {"Cu": {"Vzz_1e21_V_per_m2": -16.8, "asymmetry": 0.06, "Vzz_axis": "at 83° to its shortest bond (to O)", "isotope": "63Cu", "quadrupole_coupling_size_MHz": 89.6, "highest_NQR_line_MHz": 44.8}, "H1": {"Vzz_1e21_V_per_m2": 3.88, "asymmetry": 0.11, "isotope": "2H", "quadrupole_coupling_size_MHz": 0.268, "highest_NQR_line_MHz": 0.209}, "H2": {"Vzz_1e21_V_per_m2": 3.42, "asymmetry": 0.14, "isotope": "2H", "quadrupole_coupling_size_MHz": 0.236, "highest_NQR_line_MHz": 0.185}, "H3": {"Vzz_1e21_V_per_m2": 1.74, "asymmetry": 0.02, "isotope": "2H", "quadrupole_coupling_size_MHz": 0.12, "highest_NQR_line_MHz": 0.091}, "H4": {"Vzz_1e21_V_per_m2": 2.74, "asymmetry": 0.12, "isotope": "2H", "quadrupole_coupling_size_MHz": 0.189, "highest_NQR_line_MHz": 0.148}, "H5": {"Vzz_1e21_V_per_m2": 2.98, "asymmetry": 0.09, "isotope": "2H", "quadrupole_coupling_size_MHz": 0.206, "highest_NQR_line_MHz": 0.159}, "P": {"Vzz_1e21_V_per_m2": -2.51, "asymmetry": 0.25}, "O1": {"Vzz_1e21_V_per_m2": 8.64, "asymmetry": 0.78, "isotope": "17O", "quadrupole_coupling_size_MHz": 5.35, "highest_NQR_line_MHz": 1.47}, "O2": {"Vzz_1e21_V_per_m2": 8.88, "asymmetry": 0.63, "isotope": "17O", "quadrupole_coupling_size_MHz": 5.49, "highest_NQR_line_MHz": 1.54}, "O3": {"Vzz_1e21_V_per_m2": -13.5, "asymmetry": 0.8, "isotope": "17O", "quadrupole_coupling_size_MHz": 8.38, "highest_NQR_line_MHz": 2.29}, "O4": {"Vzz_1e21_V_per_m2": -11.3, "asymmetry": 0.63, "isotope": "17O", "quadrupole_coupling_size_MHz": 6.99, "highest_NQR_line_MHz": 1.97}, "O5": {"Vzz_1e21_V_per_m2": 9.12, "asymmetry": 0.76, "isotope": "17O", "quadrupole_coupling_size_MHz": 5.65, "highest_NQR_line_MHz": 1.55}}}, "ground_state": {"method": "r²SCAN", "program": "dft", "energy_above_hull_meV_per_atom": 114, "magnetic_order": "antiferromagnetic"}, "notes_on_the_results": {"notes": ["Among the atoms of Cu, Vzz lies along 4 different directions.", "By Löwdin's projections, Cu's d orbitals hold 9.24 electrons, and dxy + dx²−y² − (dxz + dyz)/2 − dz² is −0.67, with z along the axis of Vzz. These counts move charge from anions to cations, so they compare only between sites with like neighbours, and to about 0.03 electron. A positive imbalance makes Vzz more positive, but uneven p orbitals, which aren't counted, often outweigh it.", "Where the asymmetry is near 1, Vzz's sign and axis say little.", "The remaining notes are on the crystal's structure and ground state.", "Without a U, the gap in r²SCAN of a compound with moments on an open d shell can be several times too narrow."]}, "run_times": {"this_property": ["r²SCAN single point with electric field gradients (48 atoms, 96 k-points, spin-polarised): 76 s on 16 vCPUs (AMD EPYC).", "r²SCAN single point (48 atoms, 96 k-points, spin-polarised): 86 s on 16 vCPUs (AMD EPYC).", "Together these used 43 vCPU-minutes."]}}